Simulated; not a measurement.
{"formula": "ZrN", "space_group": "Fm-3m", "property": "relaxed structure and ground state", "method": {"name": "PBEsol", "program": "VASP 6.6.1", "in_general": "The crystal is relaxed with density functional theory in VASP, a plane-wave PAW code, using PBEsol, a GGA functional, with spin. DFT starts from a learned potential's guess (PET-MAD or PET-OMat) where that lies near the starting structure, and from the starting structure too where the guess goes far. A few collinear magnetic orders are tried wherever a moment survives, and the relaxation keeps the starting symmetry unless such an order lowers it. All this is at 0 K, for perfectly ordered crystals, without zero-point energy, spin–orbit coupling, a Hubbard U or long-range dispersion forces. VASP gives the energies, forces and stresses, and our own optimiser moves the atoms and the cell, with the stress corrected for the finite cutoff."}, "values": {"volume_Å3_per_atom": 11.8, "density_g_per_cm3": 7.41, "formation_energy_eV_per_atom": -1.945, "band_gap_eV": 0.0, "magnetic_order": "none"}, "structure": {"cell": {"a": 4.553}, "sites": [["Zr", "4a", 0, 0, 0], ["N", "4b", 0.5, 0.5, 0.5]], "relaxed_in": "PBEsol", "starting_structure": "a measured one from the Crystallography Open Database", "before_relaxation": {"space_group": "Fm-3m", "cell": {"a": 4.578}, "sites": [["Zr", "4a", 0, 0, 0], ["N", "4b", 0.5, 0.5, 0.5]]}}, "measured": ["Measured at an unlisted temperature: a = 4.578 Å (Monatshefte für Chemie 106, 1137, 1975; COD 1538058). The relaxed volume is 1.6% smaller."], "notes_on_the_results": {"notes": ["Relaxed ZrN: space group Fm-3m, 2 atoms in the primitive cell, 11.80 Å³ per atom, 7.41 g/cm³", "Neighbours: Zr has 6 N at 2.28 Å and 12 Zr at 3.22 Å [ZrN₆ octahedron]. N has 6 Zr at 2.28 Å.", "Formation energy: −1.945 eV per atom, from hcp Zr (space group P6_3/mmc) and N₂ molecules.", "Magnetism: no moments. No lower state came from starting with parallel spins.", "Band gap (PBEsol): none, so it is a metal. The density of states at the Fermi level, averaged over about 0.1 eV, is 0.33 per eV per atom."]}, "run_times": {"this_calculation": ["VASP, PBEsol single point, 3 runs (2 atoms, light settings): from 5 s (12×12×12 k-mesh) to 14 s (12×12×12 k-mesh, spin-polarised) on 16 vCPUs, summing to 31 s.", "The learned potential PET-OMat, finite-difference Hessian to precondition DFT's relaxation, 2 runs (2 atoms): 9 to 11 s each on 4 vCPUs (Intel Xeon).", "VASP, PBEsol relaxation, 2 runs (2 atoms, 3 steps): 22 s (12×12×12 k-mesh) and 22 s (17×17×17 k-mesh) on 16 vCPUs.", "VASP, PBEsol single point with band energies (2 atoms, 12×12×12 k-mesh, bands at 145 k-points): 18 s on 16 vCPUs (Intel Xeon).", "Together these used 26 vCPU-minutes."]}}